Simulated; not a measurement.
{"formula": "Ca2Ta2O7", "space_group": "Cmcm", "property": "refractive index and optical absorption", "method": {"name": "r²SCAN by independent particles, moved to HSE06's gap, without excitons, local fields, phonons or spin–orbit coupling", "program": "dft", "known_error": "In our tests on 54 crystals with direct gaps over 1.2 eV, it missed the refractive index measured below the gap by 3% on average, while Abbe numbers were about a quarter too high, and absorption near the edge was often only half the measured."}, "notes": ["The onsets share the error of HSE06's gap. In our tests on 35 oxides of early transition metals to which it gave over 4 eV, HSE06's gap was always wider than the measured one, mostly an edge of absorption, by 1.0 eV on average.", "The remaining notes are on the crystal's structure and ground state.", "In a wide-gap oxide of Ti, V, Nb, Ta, Mo or W, the gap in r²SCAN is typically 0 to 15% below the measured edge of absorption, by our tests."], "caution": "The crystal's structure or ground state is in some doubt; see the notes after the results.", "values": {"refractive_index_at_long_wavelengths": 1.99, "electronic_permittivity": 3.96, "refractive_index_at_589_nm": 2.03, "refractive_index_at_589_nm_by_polarisation": {"along a": 2.03, "along b": 2.02, "along c": 2.05}, "birefringence_at_long_wavelengths": 0.032, "birefringence_at_589_nm": 0.035, "abbe_number": 33, "onset_of_direct_absorption_at_1_per_μm_eV": 5.17, "onset_above_band_gap_eV": 0.74, "onset_of_direct_absorption_at_10_per_μm_eV": 5.54, "direct_absorption_at_589_nm_per_μm": 0, "efficiency_of_an_ideal_solar_cell_0.5_μm_thick_by_direct_absorption_percent": 0.0}, "structure": {"cell": {"a": 3.892, "b": 27.05, "c": 5.585}, "sites": [["Ca", "4c", 0, 0.2808, 0.25], ["Ca", "4c", 0, 0.5566, 0.25], ["Ta", "4c", 0, 0.1603, 0.25], ["Ta", "4c", 0, 0.9457, 0.25], ["O", "4a", 0, 0, 0], ["O", "4c", 0, 0.454, 0.25], ["O", "4c", 0, 0.6485, 0.25], ["O", "8f", 0, 0.099, 0.0142], ["O", "8f", 0, 0.2079, 0.0048]], "relaxed_in": "r²SCAN", "starting_structure": "a guess, made by putting other elements into another crystal's structure, and relaxing or resizing it with learned potentials"}, "ground_state": {"method": "r²SCAN", "program": "dft", "energy_above_hull_meV_per_atom": 36, "magnetic_order": "none"}, "notes_on_the_results": {"notes": ["Every transition is moved up by 1.00 eV, which makes the least direct gap 4.43 eV, as in HSE06. That is also its band gap.", "The transition across r²SCAN's least direct gap, at Γ, is forbidden or nearly so: its Kane energy 2|p|²/m is under 0.01 eV. The first transition at that point whose mean Kane energy is 1 eV or more lies 1.08 eV higher.", "Direct absorption that is under 1 per μm, but can still matter in a thick piece, begins at the least direct gap of 4.43 eV.", "Some polarisation reaches 1 per μm at 4.99 eV, and at 5.48 eV all of them do, a spread of 0.49 eV. By axis, it is first reached at 4.99 eV along a, 5.48 eV along b and 5.17 eV along c.", "Up to 11 eV, the mean ε₂, smoothed, has peaks of 6.5 at 7.5 eV and 4.2 at 10.5 eV.", "The remaining notes are on the crystal's structure and ground state.", "The crystal lies 36 meV per atom above another structure of this formula, one built by analogy with a form of Ca₂Nb₂O₇, in space group P2_1.", "Another structure of this formula, a measured one (COD 1001177) in space group Fd-3m, lies 21 meV per atom below the crystal."]}, "run_times": {"this_property": ["HSE06 single point with band energies (22 atoms, 36 k-points, bands at 6 k-points): 40 s on 16 vCPUs (AMD EPYC).", "r²SCAN single point with independent-particle optics, 2 runs (22 atoms, 80 k-points): 31 s (1 k-point for the optics, 75 empty bands) and 13 min (105 empty bands) on 4 vCPUs (AMD EPYC).", "Together these used 64 vCPU-minutes."]}}